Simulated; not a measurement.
{"formula": "Ca2PtZn7", "space_group": "P-4m2", "property": "orbital make-up of the electronic states", "method": {"name": "r²SCAN, with Löwdin's projections of the states", "program": "our DFT code", "known_error": "In our tests on 61 crystals, our DFT code and VASP agreed within 0.05 eV on a centre and 1 point on a share nine times in ten, but another choice of orbitals often changes a share by 10 to 60% of itself, and typically moves a centre by 0.1 eV, or by 0.3 for an early metal's d and 0.7 for a metal's p."}, "notes": ["Our DFT code projects the states on free atoms' orbitals, made orthogonal by Löwdin's method, and our own script averages over energy, so counts and shares are approximate.", "A shell's centre is the mean energy of the middle 80% of its filled states, over all its element's atoms, and its marks are the means around their 10% and 90% points. Its count includes its share of the bonds, so a formally empty shell has one too.", "In our tests against measurement (in arXiv:1505.05245 and arXiv:2007.11150), r²SCAN put the d states of Zn and Cd 1.6 to 3.2 eV too high.", "Energies are from the Fermi level, and states are counted down to −12 eV, or −17 for Zn 3d. A shell may have gaps between its marks, so its centre is a mean and needn't be a level. Weight in a distant band can pull a mark far out, and the centre too.", "Densities of states are of both spins, and are converged to about 5%, except beside narrow peaks and in dips. Those at the Fermi level are averaged over about 0.1 eV, so beside a steep edge they take in its tail.", "The empty d shell of Ca is projected on for the shares, and not for the counts.", "The d shell of Ca is wide enough to take in part of the neighbours' states, so its weight at the Fermi level can be too high.", "These states are calculated without spin–orbit coupling, which would split Pt 5d."], "caution": "Some of these results are doubtful; see the notes after them.", "values": {"filled_shells": {"Pt 5d": {"electrons_per_atom": 9.4, "centre_eV": -3.2, "lower_mark_eV": -5.2, "upper_mark_eV": -1.9}, "Zn 3d": {"electrons_per_atom": 10.0, "centre_eV": -7.49, "lower_mark_eV": -8.0, "upper_mark_eV": -7.0}}, "states_at_the_fermi_level_per_eV_per_atom": 0.42, "mean_states_per_eV_per_atom_in_ranges_from_the_fermi_level": {"−1.5 to 0 eV": 0.4, "−0.3 to 0 eV": 0.39, "0 to 0.3 eV": 0.42, "0 to 1.5 eV": 0.41}, "shares_at_the_fermi_level_percent": {"Ca 3d": 28, "Pt 5d": 6, "Zn 3d": 1, "the rest": 65}, "states_at_the_fermi_level_per_eV_per_atom_of_its_element": {"Ca 3d": 0.59, "Pt 5d": 0.25, "Zn 3d": 0.007}}, "structure": {"cell": {"a": 4.071, "c": 11.041}, "sites": [["Ca", "2g", 0, 0.5, 0.2493], ["Pt", "1a", 0, 0, 0], ["Zn", "1b", 0.5, 0.5, 0], ["Zn", "1c", 0.5, 0.5, 0.5], ["Zn", "1d", 0, 0, 0.5], ["Zn", "2g", 0, 0.5, 0.6386], ["Zn", "2g", 0, 0.5, 0.8628]], "relaxed_in": "r²SCAN", "starting_structure": "a calculated one from the Alexandria database"}, "ground_state": {"method": "r²SCAN", "program": "our DFT code", "energy_above_hull_meV_per_atom": 63, "magnetic_order": "none"}, "notes_on_the_results": {"notes": ["Within 1.5 eV of the Fermi level the density of states, per eV and atom and averaged over about 0.1 eV, is highest (0.44) at +0.65 eV. Within 1.5 eV of the Fermi level it is lowest (0.32) at the lower end of that range.", "The rest of the states lies in shells that aren't named, such as most elements' outer s, or in no orbital, as between the atoms. At the Fermi level it is so large that the named shells are a poor description. Most metals' empty p shells aren't projected on, so their neighbours' counts and shares take in part of that weight."]}, "run_times": {"this_property": ["Our DFT code, r²SCAN single point with density of states, 2 runs (10 atoms, 324 k-points, 1,536-point k-mesh for the density of states): 28 to 29 s each on 16 vCPUs (AMD EPYC).", "Of these, the runs added for the analysis of the shells (methods run: r²SCAN) used 7.7 vCPU-minutes.", "Of these, the runs added for the analysis of the Fermi level (methods run: r²SCAN) used 7.5 vCPU-minutes.", "A calculation may also rest on runs that weren't added for it."]}}